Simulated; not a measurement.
{"formula": "Li3Sr2US6", "space_group": "C2/m", "property": "Bader charges", "method": {"name": "r²SCAN, with Bader's analysis of the density", "program": "our DFT code", "known_error": "In our tests on over 100 crystals, our DFT code's and VASP's mean charges of an element differed by 0.01 e in the median, and by about 0.3 e at most, in perchlorates, where our DFT code's match a calculation with all the electrons."}, "notes": ["A Bader charge is not an oxidation state: in a salt it's usually smaller, and in an alloy it also counts how the atoms share the space.", "Our own script averages the atoms' charges, and gives any maximum of the density on a bond between two like atoms of a non-metal or metalloid to those atoms.", "The values leave out spin–orbit coupling.", "The remaining notes are on the crystal's structure and ground state.", "A partly filled 5f shell has several states in r²SCAN, and a calculation can end in one that is up to 0.1 eV per atom above the lowest, with another gap and another ranking of the magnetic orders.", "The ground state's moments on uranium are the spins alone, without the orbital moments that spin–orbit coupling brings. The real moments on uranium, and their order, may be quite different, or they may vanish.", "r²SCAN puts the filled 5f levels of uranium too high and the empty ones too low, so the real gap may be much wider than r²SCAN's.", "With spin–orbit coupling a gap in r²SCAN is usually too narrow, so it needn't be nearer the real one than the gap without.", "r²SCAN can choose the wrong magnetic order, or give one to a crystal that really has none."], "structure": {"cell": {"a": 7.02, "b": 12.713, "c": 6.521, "beta": 108.83}, "sites": [["Li", "2a", 0, 0, 0], ["Li", "4g", 0, 0.3768, 0], ["Sr", "4h", 0, 0.1717, 0.5], ["U", "2d", 0, 0.5, 0.5], ["S", "4i", 0.2623, 0, 0.7418], ["S", "8j", 0.2222, 0.3542, 0.7543]], "relaxed_in": "r²SCAN", "starting_structure": "a calculated one from the Alexandria database"}, "values": {"mean_charges_e": {"Li": 0.91, "Sr": 1.53, "U": 2.18, "S": -1.33}, "mean_basin_volumes_Å3": {"Li": 4.1, "Sr": 18.7, "U": 18.1, "S": 34.6}}, "ground_state": {"method": "r²SCAN", "program": "our DFT code", "energy_above_hull_meV_per_atom": 16, "magnetic_order": "antiferromagnetic"}, "run_times": {"this_property": ["Our DFT code, r²SCAN single point with Bader charges (24 atoms, 80 k-points, spin-polarised): 37 s on 16 vCPUs (Intel Xeon)."]}}